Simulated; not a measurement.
{"material": "amorphous Hf₀.₆Ta₀.₄O₁.₃₄N₀.₅₇ on Si", "family": "amorphous insulators on silicon, germanium and other cubic channels", "design": {"channel": "Si", "host": "Hf", "guest": "Ta", "share": 0.4, "nitrogen": 0.3}, "what": "one cell of amorphous Hf₀.₆Ta₀.₄O₁.₃₄N₀.₅₇", "formula": "Hf21Ta14N20O47", "method": "Quenched from the melt with the learned potential PET-MAD, which also gave the vibrations, and relaxed with its cell in r²SCAN (our DFT code). The gap with vibrations is from one snapshot, so its difference from the gap at rest is noisy. A gap is at Γ. It passes over one filled level for every 20 anions, and up to as many empty ones that are spread over fewer than ten atoms. The optical permittivity is from r²SCAN in VASP.", "check_against_measurements": {"summary": "This method failed its check, against internal photoemission from one group on 12 channels and photoemission from seven groups on silicon. Between channels, a change in the insulator's conduction edge over the channel's valence edge was 0.68 eV off (root mean square), where 0.5 was allowed and predicting no change gives 0.70. A change of insulator was 0.69 eV off for electrons, against 0.64, and 0.87 for holes, against 0.92. Without silica, both were about twice as far off as predicting no change. Against internal photoemission, the conduction edges of insulators other than silica lay 0.5 eV too low on silicon, on average, and 0.5 eV too high on germanium. Barriers for holes were 0.7 eV too high on average, and Al₂O₃'s and HfO₂'s on silicon 0.9 to 2.3 eV too high. Nine of the alloy channels weren't compared, SiGe among them. The channel's gap, which the barrier for electrons subtracts, is unchecked, as are the density, the permittivity and the bonds.", "properties": {}}, "caveats": ["By our own rule, a cell is partly crystallised if its cations' strongest Bragg peak is over half a perfect crystal's. Glassy ones have 0.15 to 0.4 of it, and some lie between.", "The hybrid's gaps of these glasses can miss those of real films by about 2 eV either way. Silica's is 9.9 eV against a measured 8.9 (Afanas'ev and Stesmans, 2000)."], "quench_ps": 14.1, "partly_crystallised": false, "density_g_cm3": 8.963, "optical_permittivity_zz": 5.245, "gap_ev": {"r2scan": 3.013, "hse06": 3.844, "dielectric_dependent_pbe0": 4.13, "dielectric_dependent_pbe0_with_vibrations": 3.954}, "cations": {"Hf": {"anions_around": 6.143, "median_bond_angstrom": 2.125}, "Ta": {"anions_around": 6.071, "median_bond_angstrom": 2.021}}, "largest_force_left_ev_angstrom": 0.069, "structure_from_learned_potential": {"lattice_angstrom": [[11.111, 0.0, 0.0], [0.0, 11.111, 0.0], [0.0, 0.0, 11.111]], "sites_fractional": [["O", 0.2282, 0.1334, 0.2508], ["O", 0.1841, 0.312, 0.8261], ["Ta", 0.3865, 0.5253, 0.6749], ["N", 0.5132, 0.9321, 0.9002], ["Ta", 0.4031, 0.9519, 0.0389], ["O", 0.1431, 0.7115, 0.9124], ["N", 0.7537, 0.1146, 0.5553], ["N", 0.7578, 0.0544, 0.8104], ["N", 0.0124, 0.77, 0.3772], ["Ta", 0.0794, 0.064, 0.1482], ["Hf", 0.7392, 0.5071, 0.2424], ["Hf", 0.2131, 0.3678, 0.3966], ["O", 0.743, 0.3251, 0.4719], ["O", 0.2541, 0.2117, 0.4934], ["Hf", 0.6835, 0.9738, 0.6533], ["O", 0.2218, 0.5657, 0.7047], ["O", 0.8978, 0.7805, 0.9256], ["Hf", 0.0491, 0.874, 0.9432], ["Ta", 0.7094, 0.3758, 0.9156], ["O", 0.1031, 0.2183, 0.0592], ["N", 0.333, 0.9953, 0.5287], ["N", 0.6828, 0.3264, 0.7482], ["O", 0.0221, 0.9062, 0.119], ["O", 0.0136, 0.5325, 0.7938], ["Hf", 0.3838, 0.1684, 0.6512], ["O", 0.6563, 0.7968, 0.7218], ["Hf", 0.2067, 0.7283, 0.3802], ["Hf", 0.7512, 0.6439, 0.6914], ["O", 0.8884, 0.3385, 0.9582], ["N", 0.7052, 0.2107, 0.9851], ["O", 0.3663, 0.5967, 0.1574], ["N", 0.4635, 0.8592, 0.1851], ["N", 0.1584, 0.7474, 0.573], ["N", 0.885, 0.5481, 0.3489], ["Ta", 0.8069, 0.2606, 0.6478], ["Hf", 0.2028, 0.6084, 0.0536], ["O", 0.5826, 0.6279, 0.2353], ["Hf", 0.0546, 0.379, 0.7126], ["Hf", 0.9262, 0.3868, 0.423], ["Ta", 0.2026, 0.0575, 0.4151], ["Ta", 0.591, 0.4077, 0.5196], ["O", 0.596, 0.4506, 0.3547], ["Hf", 0.4172, 0.2058, 0.2012], ["N", 0.942, 0.2302, 0.7558], ["O", 0.7819, 0.0766, 0.3223], ["Ta", 0.9974, 0.819, 0.5329], ["Ta", 0.8735, 0.1482, 0.8991], ["Hf", 0.7814, 0.6635, 0.9893], ["Hf", 0.977, 0.6553, 0.2336], ["N", 0.5941, 0.2296, 0.2523], ["N", 0.4346, 0.4972, 0.5128], ["O", 0.2378, 0.548, 0.3723], ["O", 0.1602, 0.7099, 0.2009], ["O", 0.3651, 0.3687, 0.2879], ["N", 0.5083, 0.6072, 0.7619], ["O", 0.9543, 0.2111, 0.4939], ["O", 0.6134, 0.7213, 0.9838], ["O", 0.5889, 0.9516, 0.4745], ["N", 0.2268, 0.9932, 0.0227], ["N", 0.0446, 0.5278, 0.0998], ["O", 0.9256, 0.6946, 0.6503], ["O", 0.0261, 0.0637, 0.313], ["Ta", 0.0932, 0.672, 0.7408], ["Hf", 0.9901, 0.3559, 0.1142], ["O", 0.3835, 0.7444, 0.9729], ["Ta", 0.8981, 0.0595, 0.4546], ["N", 0.3977, 0.3617, 0.7178], ["O", 0.0258, 0.0522, 0.9038], ["O", 0.3961, 0.7232, 0.3941], ["O", 0.2984, 0.5052, 0.9373], ["O", 0.8407, 0.9077, 0.545], ["O", 0.2486, 0.9063, 0.3351], ["O", 0.8912, 0.4133, 0.6122], ["O", 0.6792, 0.5455, 0.5703], ["O", 0.8155, 0.6827, 0.1635], ["O", 0.2343, 0.0778, 0.7397], ["O", 0.3214, 0.2706, 0.0364], ["O", 0.1007, 0.4068, 0.5353], ["O", 0.5155, 0.2452, 0.5246], ["O", 0.0751, 0.8549, 0.7568], ["Hf", 0.5712, 0.1056, 0.8883], ["Hf", 0.2085, 0.1507, 0.9122], ["O", 0.3988, 0.179, 0.846], ["N", 0.8384, 0.3428, 0.2281], ["O", 0.5333, 0.0716, 0.6954], ["N", 0.0734, 0.9856, 0.5221], ["Hf", 0.6137, 0.1331, 0.4098], ["O", 0.3575, 0.8162, 0.7306], ["Hf", 0.4375, 0.9041, 0.3861], ["Hf", 0.7517, 0.1934, 0.1736], ["Ta", 0.377, 0.3631, 0.9028], ["Hf", 0.4294, 0.5423, 0.3295], ["N", 0.4802, 0.0983, 0.0626], ["O", 0.7653, 0.5524, 0.8413], ["O", 0.9087, 0.119, 0.0933], ["O", 0.537, 0.3909, 0.9499], ["Hf", 0.2265, 0.9172, 0.6564], ["O", 0.7276, 0.4947, 0.0582], ["O", 0.445, 0.0778, 0.3318], ["Ta", 0.4846, 0.7668, 0.8274], ["Ta", 0.4936, 0.7092, 0.1142], ["O", 0.0686, 0.3467, 0.2993]]}, "structure_after_r2scan": {"lattice_angstrom": [[10.519, -0.139, -0.078], [-0.139, 11.684, -0.102], [-0.078, -0.102, 11.028]], "sites_fractional": [["O", 0.2059, 0.1424, 0.2633], ["O", 0.2053, 0.316, 0.8414], ["Ta", 0.3728, 0.5283, 0.6895], ["N", 0.5, 0.9414, 0.9139], ["Ta", 0.4323, 0.9792, 0.0685], ["O", 0.1038, 0.7061, 0.9322], ["N", 0.7523, 0.1106, 0.5504], ["N", 0.7594, 0.0255, 0.8108], ["N", 0.9945, 0.7392, 0.3716], ["Ta", 0.075, 0.0559, 0.134], ["Hf", 0.7025, 0.4363, 0.2312], ["Hf", 0.2395, 0.3831, 0.4546], ["O", 0.727, 0.3183, 0.4685], ["O", 0.2319, 0.2124, 0.5094], ["Hf", 0.6705, 0.9681, 0.6363], ["O", 0.2467, 0.6373, 0.752], ["O", 0.8371, 0.7423, 0.8756], ["Hf", 0.9864, 0.8372, 0.9545], ["Ta", 0.7351, 0.3726, 0.8803], ["O", 0.0717, 0.2149, 0.0413], ["N", 0.3167, 0.0112, 0.5343], ["N", 0.7011, 0.3282, 0.7136], ["O", 0.0597, 0.8988, 0.1124], ["O", 0.0084, 0.5428, 0.7639], ["Hf", 0.3735, 0.1572, 0.6476], ["O", 0.6269, 0.8197, 0.7211], ["Hf", 0.1993, 0.7324, 0.3845], ["Hf", 0.7184, 0.6651, 0.7259], ["O", 0.9253, 0.381, 0.8986], ["N", 0.7458, 0.2158, 0.9585], ["O", 0.3824, 0.5995, 0.168], ["N", 0.4873, 0.8615, 0.1909], ["N", 0.1382, 0.7616, 0.5772], ["N", 0.8579, 0.5126, 0.3154], ["Ta", 0.8371, 0.245, 0.6257], ["Hf", 0.2143, 0.6099, 0.0508], ["O", 0.6345, 0.6135, 0.1614], ["Hf", 0.0577, 0.3806, 0.7449], ["Hf", 0.9179, 0.3638, 0.3875], ["Ta", 0.1805, 0.0644, 0.4187], ["Ta", 0.5932, 0.4087, 0.5585], ["O", 0.5924, 0.4826, 0.3759], ["Hf", 0.4014, 0.2255, 0.206], ["N", 0.9529, 0.2068, 0.7546], ["O", 0.7499, 0.072, 0.3086], ["Ta", 0.9652, 0.8038, 0.5204], ["Ta", 0.8837, 0.1146, 0.8913], ["Hf", 0.7583, 0.6342, 0.0087], ["Hf", 0.9786, 0.6217, 0.2259], ["N", 0.5946, 0.267, 0.2528], ["N", 0.4263, 0.4953, 0.5283], ["O", 0.234, 0.5635, 0.3994], ["O", 0.1649, 0.6981, 0.2047], ["O", 0.3605, 0.3743, 0.3092], ["N", 0.5054, 0.6377, 0.7495], ["O", 0.9516, 0.194, 0.4665], ["O", 0.6057, 0.7305, 0.9689], ["O", 0.571, 0.9725, 0.4759], ["N", 0.2631, 0.0447, 0.0595], ["N", 0.073, 0.5053, 0.1059], ["O", 0.8916, 0.7034, 0.6386], ["O", 0.0071, 0.0388, 0.2991], ["Ta", 0.0829, 0.6858, 0.7418], ["Hf", 0.9695, 0.3636, 0.078], ["O", 0.3679, 0.7397, 0.9811], ["Ta", 0.8825, 0.0447, 0.4343], ["N", 0.4507, 0.3883, 0.7343], ["O", 0.0419, 0.0257, 0.9275], ["O", 0.4042, 0.7359, 0.3913], ["O", 0.3231, 0.5048, 0.9383], ["O", 0.8104, 0.9008, 0.5132], ["O", 0.2358, 0.911, 0.3431], ["O", 0.9476, 0.377, 0.5857], ["O", 0.6877, 0.5381, 0.6023], ["O", 0.8965, 0.7169, 0.1006], ["O", 0.2212, 0.0826, 0.7486], ["O", 0.3354, 0.278, 0.0445], ["O", 0.202, 0.4351, 0.6312], ["O", 0.4957, 0.2473, 0.5294], ["O", 0.0555, 0.8532, 0.7793], ["Hf", 0.5816, 0.1004, 0.8814], ["Hf", 0.2145, 0.1546, 0.9193], ["O", 0.4097, 0.189, 0.846], ["N", 0.8491, 0.2991, 0.2156], ["O", 0.5302, 0.0695, 0.6971], ["N", 0.0471, 0.9782, 0.5199], ["Hf", 0.607, 0.1578, 0.4095], ["O", 0.3425, 0.8502, 0.7318], ["Hf", 0.4294, 0.9145, 0.3737], ["Hf", 0.7288, 0.1658, 0.1488], ["Ta", 0.3978, 0.3656, 0.9036], ["Hf", 0.4237, 0.5549, 0.3504], ["N", 0.5386, 0.112, 0.075], ["O", 0.7312, 0.5407, 0.8499], ["O", 0.8834, 0.0709, 0.0818], ["O", 0.5697, 0.3829, 0.9621], ["Hf", 0.1938, 0.9314, 0.6592], ["O", 0.7906, 0.4666, 0.0615], ["O", 0.4462, 0.0847, 0.3135], ["Ta", 0.462, 0.7824, 0.827], ["Ta", 0.4983, 0.7161, 0.1092], ["O", 0.0941, 0.3717, 0.3481]]}, "run_times": ["r²SCAN and HSE06 on the channel's crystal in our DFT code (8 atoms): 26 s on 16 vCPUs (Intel Xeon).", "melt, quench and vibrations of the glass with PET-MAD, 6 runs (102 atoms): 3,361 to 5,894 s each on 4 vCPUs (AMD EPYC).", "r²SCAN relaxation of the glass in our DFT code, 6 runs (102 atoms): 476 to 1,378 s each on 16 vCPUs (Intel Xeon).", "levels of the glass in our DFT code, once with HSE06 and twice with dielectric-dependent PBE0, 6 runs (102 atoms): 443 to 1,097 s each on 16 vCPUs (AMD EPYC, Intel Xeon).", "melt and quench of the insulator on the channel with PET-MAD, 10 runs (218 atoms): 842 to 1,650 s each on 16 vCPUs (AMD EPYC, Intel Xeon).", "r²SCAN relaxation of the stack in our DFT code, 10 runs (218 atoms): 162 to 438 s each on 16 vCPUs (AMD EPYC, Intel Xeon)."]}